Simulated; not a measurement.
{"fragment": "CH2OH", "formula": "CH3O", "covered_by": "(EtCp)*, 3 in the cell, or 1.9 a nm²", "abbreviations": {"EtCp": "ethylcyclopentadienyl, C7H9"}, "face": "Rh(111)", "about": "Part of a network of reactions for the thermal atomic layer deposition of Rh on itself. The slab was cut from the crystal at rev-vdW-DF2's lattice (a = 3.811 Å), and is 6.6 Å thick, with its lowest 50% of atoms held. In rev-vdW-DF2's tests of this slab with Cl, CO and an adatom, a finer k-mesh than the energies' moved an energy of adsorption by up to 0.01 eV (0.6%), a wider cell (where the site was the same) by 0.04 eV (2.1%), and more held layers by 0.06 eV (3.0%), where the percentages are of those energies' mean size. The clean slab has no moment in rev-vdW-DF2, but r²SCAN+rVV10 has a magnetic state that is 3 meV an atom lower, which isn't used.", "method": "Plane-wave PAW DFT in our DFT code. rev-vdW-DF2 made the structures and vibrations, from starts that learned potentials proposed, and r²SCAN+rVV10, optB88-vdW and RPBE are single points on those structures. optB88-vdW is close kin to rev-vdW-DF2, so their agreement shows little. RPBE has no dispersion, so it binds large fragments too weakly, to the slab and to each other. A star marks what is adsorbed. Energies are electronic, with no zero-point energy unless they say so. PET-MAD ran with D3 dispersion. The slab is Rh100, with its lowest 50 atoms held, in a cell of 1.57 nm² by 25 Å, with a dipole correction. Its k-mesh is 2×2 shifted for structures and 3×3 for energies, which are extrapolated from a Gaussian smearing of 0.2 eV. Each energy had a search for lower electronic states. rev-vdW-DF2's also tested for a magnet, and the other methods have spin only where it found one. In a bond or a structure the slab's atoms are marked (s) and the layer's (l), and z is from the slab's highest atom under the layer alone. Atoms count as bonded within 1.22 times the sum of their covalent radii plus 0.1 Å, and hollows of different stacking aren't told apart. Wavenumbers are with the slab held still, so by the reduced mass the stretch of a bond to one of its atoms is too low, by up to about half where that atom is much the lighter. The layer is held still too, so the stretch of a heavy atom's bond to one of its light atoms can be several times too low. The layer's copies are spectators, and whatever the equation names is added to them. Every structure has that same count, which stay whole on the slab but are arranged anew, and its energy is taken against the layer alone, as its own search arranged it, which needn't be the lowest way. What is added can squeeze the spectators into the rest of a small cell, which can cost more than on a wide face at this coverage. Only a metal atom that is added, bare or in a complex, may bond to spectators, and not if one of its ligands is their like. Any other bond to one counts as another species, and so as another step. Whether such a layer would form, or last at a process's temperature, isn't tested here.", "the_layer_alone_in_rev-vdW-DF2": {"copies_by_their_bonds": {"C to 1 Rh (×5)": 3}}, "known_errors": ["Against 9 binding energies of H, O and small molecules on Ru, Rh and Ir, derived from measurements, the mean absolute error was 0.33 eV (29% of the mean size) in rev-vdW-DF2, 0.49 (43%) in r²SCAN+rVV10, 0.33 (29%) in optB88-vdW and 0.29 (25%) in RPBE. In rev-vdW-DF2, all of them were too strong. RPBE's error is mostly that of NH₃ and two alkanes, which it binds too weakly or not at all. In rev-vdW-DF2, 7 differences between them of over 0.2 eV (0.61 on average) were 25% off, and 100% had the right sign. So rev-vdW-DF2 missed our pass mark (0.2 eV and 25%, with differences under 50% off and 85% right in sign). Trends between faces are barely tested. No measured case had a halogen, a precursor or a large ligand, or was on Mo or a compound.", "That check is of clean faces. Among spectators only two values were checked, water's binding among O on Ru and CO's barrier to burning among O on Rh (with 0.44 of a layer, against the measured 0.5), and the mean absolute error was 0.18 eV (20% of the mean size) in rev-vdW-DF2, 0.33 (37%) in r²SCAN+rVV10, 0.18 (21%) in optB88-vdW and 0.27 (30%) in RPBE. These are too few for a pass.", "A lower arrangement may exist. A fragment that is no step's reactant has seldom had such a start.", "Of 161 random states and tops on covered faces, a search twice as long from another seed found one lower by over 0.1 eV for 29 (18%), by 1.12 eV at most, and only a higher one for 25. It found one for 1 of the 2 that had none.", "In 14 random cases with no spin in the narrower cells, VASP's r²SCAN+rVV10 gave the saddles' heights over their two ends within 0.008 eV of this program's on average (1.0% of their mean size), and 0.04 eV at worst."], "search": "The learned potential PET-MAD relaxed 73 starts, and then 32 changes to the lowest. Some were set aside, as it bonded to a spectator (6 starts); a spectator broke up (3 starts); it broke up (1 start). Another learned potential relaxed the lowest again. DFT relaxed 4 of the proposed structures.", "reaction": "CH4(g) + H2O(g) → CH2OH* + 1.5 H2(g)", "its_energy_eV": {"covered": {"rev-vdW-DF2": 1.02, "r²SCAN+rVV10": 1.02, "optB88-vdW": 0.96, "RPBE": 1.87, "range": "0.91 eV, 75% of their mean size (0.06 eV without RPBE)", "signs": "agree"}, "clean": {"rev-vdW-DF2": 0.9, "r²SCAN+rVV10": 0.87, "optB88-vdW": 0.87, "RPBE": 1.75}}, "rise_from_the_clean_face_eV": {"rev-vdW-DF2": 0.12, "r²SCAN+rVV10": 0.15, "optB88-vdW": 0.09, "RPBE": 0.12, "range": "0.06 eV, 50% of their mean size (0.06 eV without RPBE)", "signs": "agree"}, "in_rev-vdW-DF2": {"bonded": "C to 1 Rh; O to 1 Rh", "bonded_on_the_clean_face": "C to 1 Rh; O to 1 Rh", "bonds_to_the_slab_Å": {"C1–Rh(s)": [2.06], "O4–Rh(s)": [2.33]}, "own_bonds_Å": {"C1–H2": 1.1, "C1–H3": 1.1, "C1–O4": 1.46, "O4–H5": 0.99}, "bader_charge_e": -0.16, "bader_charges_e": {"C1": 0.29, "H2": 0.01, "H3": 0.01, "O4": -1.01, "H5": 0.54}, "work_function_eV": {"the_layer_alone": 3.77, "with_it": 3.74}, "wavenumbers_cm-1": "112 131 146 266 493 531 639 830 1051 1116 1284 1383 2914 2986 3413", "to_the_nearest_spectators_Å": ["H3–H(l) 2.35", "H5–H(l) 2.41", "O4–H(l) 2.83"], "structure_Å": "C1 0.00 0.00 1.88; H2 -0.77 -0.66 2.30; H3 0.94 -0.08 2.45; O4 -0.53 1.35 2.03; H5 0.24 1.97 1.98; Rh(s) 0.34 -0.47 -0.09; Rh(s) -0.99 1.82 -0.20; H(l) 3.26 -0.41 2.21; H(l) 0.91 3.59 3.62; H(l) -2.82 3.00 2.26"}, "notes": ["Some of the clean face's values are from a cell of another width."], "run_times": ["a search for a fragment's layers with the learned potential PET-MAD (196 atoms): 5,414 s on 16 vCPUs (AMD EPYC).", "anneals by molecular dynamics, and relaxations with a learned potential, and not DFT (148 atoms): 151 s on one shared H100.", "relaxations with a learned potential, and not DFT, 2 runs (148 to 153 atoms): 1 to 2 s each on one shared H100.", "rev-vdW-DF2 relaxation of a slab in our DFT code, 8 runs (148 to 153 atoms): 280 to 813 s each on 16 vCPUs (AMD EPYC, Intel Xeon).", "rev-vdW-DF2 single point on a slab in our DFT code, with a search for lower electronic states, 4 runs (148 to 153 atoms): 108 to 1,848 s each on 16 vCPUs (AMD EPYC, Intel Xeon).", "a search for a fragment's poses with the learned potential PET-MAD (105 atoms): 255 s on 16 vCPUs (Intel Xeon).", "a search for a fragment's poses among spectators with the learned potential PET-MAD (153 atoms): 945 s on 16 vCPUs (AMD EPYC).", "r²SCAN+rVV10 single point on a slab in our DFT code, with a search for lower electronic states, 2 runs (148 to 153 atoms): 460 to 562 s each on 16 vCPUs (AMD EPYC).", "optB88-vdW single point on a slab in our DFT code, with a search for lower electronic states, 2 runs (148 to 153 atoms): 131 to 185 s each on 16 vCPUs (AMD EPYC).", "RPBE single point on a slab in our DFT code, with a search for lower electronic states, 2 runs (148 to 153 atoms): 113 to 149 s each on 16 vCPUs (AMD EPYC).", "rev-vdW-DF2 force constants of an adsorbate by finite differences in our DFT code (153 atoms): 1,670 s on 16 vCPUs (Intel Xeon)."]}